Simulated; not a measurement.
{"formula": "CrSI", "space_group": "Pmmn", "property": "magnetic ground state among collinear orders", "method": {"name": "r²SCAN+rVV10", "program": "dft", "known_error": "On insulators without a U in our tests, it told rightly whether a magnet has a net moment or is an antiferromagnet in 124 of 135, missed measured ordered moments by 0.4 μB on average, and gave an order to 9 of 22 that really have none. Its competing phases and elements may have used any of our builds. Put on one zero, their energies agreed within 0.13 meV per atom in nine of ten, but about one magnetic run in fifty ended in another state."}, "notes": ["The moments are spins alone, and a site's is that within a sphere whose radius is about 0.4 of its atom's shortest bond.", "The values with spin–orbit coupling rest on a further run, with no atom moved and the spins started along c. All the others leave it out.", "Without a U, the gap in r²SCAN+rVV10 of a compound with moments on an open d shell can be several times too narrow.", "With spin–orbit coupling a gap in r²SCAN+rVV10 is usually too narrow, so it needn't be nearer the real one than the gap without."], "caution": "Some of these results are doubtful; see the notes after them.", "structure": {"origin_choice": 2, "cell": {"a": 3.689, "b": 4.715, "c": 8.833}, "sites": [["Cr", "2a", 0.25, 0.25, 0.1127], ["S", "2b", 0.25, 0.75, 0.0638], ["I", "2b", 0.25, 0.75, 0.6632]], "relaxed_in": "r²SCAN+rVV10", "starting_structure": "a calculated one, made by putting other elements into a structure from the Materials Project or the Crystallography Open Database and relaxing it with the learned potential PET-OMat"}, "values": {"magnetic_order": "ferromagnetic", "kind_of_order_is_decided_in_this_method": false, "net_moment_μB_per_formula_unit": 3.0, "magnetisation_T": 0.46, "site_moments_μB": {"Cr": 2.8, "S": -0.11}, "with_spin_orbit": {"sizes_of_spin_moments_μB": {"Cr": 2.8}, "net_spin_moment_μB_per_formula_unit": 3.0}, "without_it_on_the_same_k_points": {"sizes_of_spin_moments_μB": {"Cr": 2.8}, "net_spin_moment_μB_per_formula_unit": 3.0}, "list_of_orders": [{"order": "parallel spins", "energy_meV_per_magnetic_atom": 0}, {"order": "spins opposed in none of the Cr–Cr pairs at 3.60 Å, none at 4.72 Å and all at 7.47 Å", "energy_meV_per_magnetic_atom": 0.2}, {"order": "spins opposed in 1/4 of the Cr–Cr pairs at 3.60 Å, half at 4.72 Å and 3/4 at 7.47 Å", "energy_meV_per_magnetic_atom": 24}, {"order": "spins opposed in half of the Cr–Cr pairs at 3.60 Å, all at 4.72 Å and half at 7.47 Å", "energy_meV_per_magnetic_atom": 45}]}, "ground_state": {"method": "r²SCAN+rVV10", "program": "dft", "energy_above_hull_meV_per_atom": 11}, "notes_on_the_results": {"notes": ["By their coarse meshes of k-points, the list's energies can be several meV off.", "The magnetic order is undecided, since the lowest states are too close to rank with confidence. One of them has opposed spins and no net moment, and the values are for another. The pairs that S bridges at over 140° are Cr–S–Cr at 4.72 Å (159°).", "This is the lowest state found from 14 collinear starts. The list's distances and energies, per Cr, are from rougher runs with fewer k-points, on the structure relaxed from parallel spins. With the full k-points, and relaxed only where that promised a gain, the best other state lies 0.2 meV per Cr higher. The gap depends on the order: in r²SCAN+rVV10 and on the same k-points, another state, with opposed spins and no net moment, has a gap that is 0.17 eV wider. The list leaves out further states, from +47 up."]}}